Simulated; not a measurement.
{"formula": "Rb2SiS3", "space_group": "C2/m", "property": "lattice thermal conductivity", "of": {"temperature_K": 600}, "method": {"name": "the phonons' Boltzmann equation with three-phonon, four-phonon and isotope scattering, and wave-like tunnelling between branches, on forces from r²SCAN+rVV10", "program": "The DFT code, phono3py 4.13 and FourPhonon 1.3, with our own scripts for the force constants", "known_error": "In our tests near 300 K, some in PBEsol, crystals that were too anharmonic for this method or had imaginary modes came out at 0.3 to 4 times the measured value."}, "notes": ["An element's sites are numbered in the order in which the structure lists them.", "Wavevectors q are in the reciprocal axes of the conventional cell.", "The remaining notes are on the crystal's structure and ground state.", "The gap in r²SCAN+rVV10 is typically 20 to 30% too narrow, by our tests."], "caution": "Some of these results are doubtful; see the notes after them.", "structure": {"cell": {"a": 13.145, "b": 6.821, "c": 9.48, "beta": 124.97}, "sites": [["Rb", "4i", 0.0809, 0, 0.3615], ["Rb", "4i", 0.303, 0, 0.1868], ["Si", "4i", 0.3844, 0, 0.8207], ["S", "4g", 0, 0.2627, 0], ["S", "4i", 0.2106, 0, 0.7773], ["S", "4i", 0.389, 0, 0.6059]], "relaxed_in": "r²SCAN+rVV10", "starting_structure": "a measured one from the Crystallography Open Database"}, "values": {"conductivity_W_per_m_K": null}, "ground_state": {"method": "r²SCAN+rVV10", "program": "dft", "energy_above_hull_meV_per_atom": 0, "magnetic_order": "none"}, "notes_on_the_results": {"notes": ["The conductivity isn't settled, since at 600 K the calculated widths of its phonons are on average 12.8% of their frequencies, and we trust this perturbation theory only up to 8%. Without four-phonon scattering, whose calculated rates are unsure once they are so high, the mean width would be 7.7%. The fitted force constants give no imaginary phonon.", "The solution itself came to 0.47 W/(m K), as a mean over directions. That and the figures below may be far off, and count as no values. In our tests, crystals that were too anharmonic mostly came out at 0.4 to 0.9 times their measured conductivities, but CuI at 4 times. The force constants were fitted to the forces in 118 randomly displaced supercells, with Born charges found by perturbation theory with r²SCAN.", "By direction, the solution came to 0.44 W/(m K) along a, 0.50 along b and 0.41 along c, and its principal values are 0.40, 0.50 and 0.52. The lowest lies 17° from c.", "The heat capacity is 1.38 MJ/(m³ K). In displacements as large as classical thermal motion's, the cubic forces are 27% of the harmonic ones. The strongest bonds set that figure, which says little of a loosely held atom. Over all the modes, most of which carry little heat, the phonons' widths are on average 12.8% of their frequencies, and would be 7.7% without four-phonon scattering. Four-phonon collisions make 38% of the scattering of those that carry the heat.", "Half of the heat is carried by phonons below 35 cm⁻¹, and nine tenths below 135, in a spectrum that reaches 625 and whose widest gap runs from 397 to 488. Half is carried by free paths of over 3.2 nm, in modes that hold 1.4% of the heat capacity. Half is carried by phonons that are faster than 1.9 km/s, and half by those that live longer than 1.6 ps. These medians follow whichever modes still carry the heat, so more scattering can raise them.", "By frequency, in steps of 100 cm⁻¹ from zero, the shares of the heat are 88, 3, 0, 0, 1 and 6%, with 2% above 600. By branch, counted from the lowest at each wavevector, the first 6 carry 21, 27, 18, 6, 3 and 3%, and the other 30 together 23%.", "These are the 8 modes with the largest shares of the heat on this mesh of 770 wavevectors, each with its number of equivalent wavevectors, its frequency, speed and lifetime, and their joint share: branch 3 at q = (1/5, 1/11, −1/7), ×4, 22 cm⁻¹, 3.2 km/s, 5.7 ps, 2.1%; branch 1 at q = (1/5, 0, −1/7), ×2, 8 cm⁻¹, 1.5 km/s, 41 ps, 2.0%; branch 2 at q = (1/5, 1/11, 0), ×4, 18 cm⁻¹, 3.3 km/s, 4.4 ps, 1.8%; branch 2 at q = (0, 1/11, 0), ×2, 7 cm⁻¹, 1.6 km/s, 40 ps, 1.7%; branch 3 at q = (0, 1/11, 0), ×2, 18 cm⁻¹, 4.0 km/s, 5.5 ps, 1.5%; branch 2 at q = (1/5, 0, 0), ×2, 12 cm⁻¹, 2.2 km/s, 12 ps, 1.5%; branch 2 at q = (0, 1/11, 1/7), ×4, 18 cm⁻¹, 2.8 km/s, 4.4 ps, 1.3%; branch 2 at q = (1/5, 1/11, −1/7), ×4, 17 cm⁻¹, 2.3 km/s, 6.3 ps, 1.2%. The modes nearest Γ also stand for the longer waves that the mesh misses, so their shares, and those of the lowest frequencies, depend on the mesh. The four-phonon rates are sampled at random, so the lifetime and share of a mode that is scattered mostly that way can be far off.", "It would be 46% higher without four-phonon scattering, the same with one isotope of each element, and 1% lower by relaxation times, which treat every collision as resisting the flow. Tunnelling between modes gives 44% of it, or 0.21 W/(m K), which is left out of the shares of the heat above. Our own correction for the longest sound waves, which phono3py's mesh samples poorly, gives 6% of the conductivity. In grains of 100 nm, whose walls scatter every phonon, it is 0.45 W/(m K), or 96% as much. That includes 0.21 W/(m K) of tunnelling, which was calculated again with the walls' scattering added to the modes' widths. Of the heat in those grains, tunnelling aside, half is carried below 37 cm⁻¹ and nine tenths below 275, and the lowest three branches carry 63%. With tunnelling, the conductivity within such a grain is 0.42 W/(m K) along a, 0.48 along b and 0.39 along c. Tunnelling isn't calculated again for the mean values without four-phonon scattering and with one isotope of each element, but is held at 0.21 W/(m K).", "By the fitted force constants, the lowest optical mode at Γ is 34 cm⁻¹, moving the atoms mostly along b, with 55% of its kinetic energy on Rb (54% on Rb2) and 43% on S (29% on S2 and 14% on S1); and the lowest mode of the waves that double the cell, at q = (0, 0, 1/2), is 28 cm⁻¹, moving the atoms mostly along b, with 59% of its kinetic energy on Rb (42% on Rb2 and 17% on Rb1) and 38% on S (24% on S2 and 10% on S1). Under 40 cm⁻¹ the fit can be off by tens of cm⁻¹, and can hide a weak instability. A mode can be low because its atoms are heavy, so these shares needn't show which atom is held most loosely.", "At 600 K its phonons are strongly damped. Heat then also shifts their frequencies, which is left out, and can change the value by a third or more.", "A separate calculation of its harmonic spectrum, by frozen waves, found no imaginary mode at its own wavevectors."]}, "run_times": {"this_property": ["Drawing of randomly displaced supercells: 1 s on 4 vCPUs (AMD EPYC).", "r²SCAN+rVV10 single point, 122 runs: from 6 s (36 atoms, 2×2×2 k-mesh) to 18 s (60 atoms, 6 k-points) on 16 vCPUs (AMD EPYC), summing to 22 min.", "r²SCAN DFPT permittivity and Born charges with their ground state (12 atoms, 36 k-points, further k-points of its own for the field's response): 19 s on 16 vCPUs (AMD EPYC).", "phono3py and FourPhonon, phonon Boltzmann transport with three-phonon scattering and randomly sampled four-phonon processes, after a fit of force constants to given forces (12 atoms, 770 three-phonon q-points): 10 min on 16 vCPUs (AMD EPYC).", "Together these used 8.7 vCPU-hours."]}}